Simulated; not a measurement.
{"formula": "Au4InAl", "space_group": "C2/m", "property": "band gap", "method": {"name": "HSE06, without phonons or spin–orbit coupling", "program": "dft", "known_error": "In our tests HSE06 closed several narrow gaps, of up to 0.3 eV, and an optical one of 0.75 eV. A zero can also be false where the real crystal has a lower symmetry."}, "values": {"band_gap_eV": 0.0, "band_gap_with_spin_orbit_eV": null}, "structure": {"cell": {"a": 5.063, "b": 5.014, "c": 8.474, "beta": 91.65}, "sites": [["Au", "4i", 0.0264, 0, 0.3427], ["Au", "4i", 0.4862, 0, 0.8248], ["In", "2a", 0, 0, 0], ["Al", "2d", 0, 0.5, 0.5]], "relaxed_in": "r²SCAN", "starting_structure": "a calculated one from the Alexandria database"}, "ground_state": {"method": "r²SCAN", "program": "dft", "energy_above_hull_meV_per_atom": 48, "band_gap_eV": 0.0, "band_gap_with_spin_orbit_eV": 0.0, "magnetic_order": "none"}, "notes_on_the_results": {"notes": ["HSE06 with spin–orbit coupling wasn't run, since so plain a metal would have no gap with it either."]}, "run_times": {"this_property": ["HSE06 single point with band energies (6 atoms, 128 k-points, bands at 3 k-points): 16 s on 16 vCPUs (Intel Xeon)."]}}